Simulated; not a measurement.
{"formula": "U2Ru3Be", "space_group": "R-3m", "property": "plasma frequency and Fermi velocity", "method": {"name": "r²SCAN", "program": "The DFT code and BoltzTraP2 26.3.1", "known_error": "In our tests on 28 metals, its plasma frequencies missed the measured ones by 13% in the median and were mostly too high, most of all in the magnets Fe and FeSn, at 1.7 and 2.6 times the measured."}, "notes": ["BoltzTraP2 interpolated the bands from 1638 irreducible k-points. The sums over the Fermi surface are at 300 K, without spin–orbit coupling. The plasma frequency is Drude's, unscreened. All electrons are taken to have one mean free path λ, which isn't calculated. Correlations that make electrons heavier are left out.", "In reality an actinide's 5f bands are much changed by spin–orbit coupling and by correlation, which are left out, so these figures are only a rough guide wherever those bands reach the Fermi level.", "These are the figures of the magnetic order that is given, and can change much with that order.", "The remaining notes are on the crystal's structure and ground state.", "A partly filled 5f shell has several states in r²SCAN, and a calculation can end in one that is up to 0.1 eV per atom above the lowest, with another gap and another ranking of the magnetic orders. In our tests, r²SCAN's volumes for metals with moments on uranium ran from 4% too small to 7% too large.", "DFT can miss strong correlation in the 5f bands of uranium, so the real states at the Fermi level may be quite different.", "r²SCAN can give a metal moments that are too large, or that the real one lacks, and can choose the wrong order."], "caution": "The crystal's structure or ground state is in some doubt; see the notes after the results.", "structure": {"cell": {"a": 5.531, "c": 10.744}, "sites": [["U", "6c", 0, 0, 0.3695], ["Ru", "9d", 0.5, 0, 0.5], ["Be", "3a", 0, 0, 0]], "relaxed_in": "r²SCAN", "starting_structure": "a calculated one from the Alexandria database"}, "values": {"plasma_frequency_eV": 3.17, "rms_fermi_velocity_1e5_m_per_s": 2.45, "resistivity_times_mean_free_path_1e-16_ohm_m2": 14.0, "lowest_plasma_frequency_eV": 2.7, "highest_plasma_frequency_eV": 3.95, "resistivity_times_mean_free_path_along_best_axis_1e-16_ohm_m2": 9.44, "resistivity_times_mean_free_path_along_worst_axis_1e-16_ohm_m2": 18.6, "spin_polarisation_of_current_percent": 3}, "ground_state": {"method": "r²SCAN", "program": "dft", "energy_above_hull_meV_per_atom": 16, "magnetic_order": "ferromagnetic"}, "notes_on_the_results": {"notes": ["The plasma frequency is 2.70 eV in the ab plane and 3.95 along c, with a root mean square of 3.17.", "The resistivity times λ is 18.6 × 10⁻¹⁶ Ω m² in the ab plane and 9.44 along c, with a harmonic mean of 14.0.", "The mean plasma frequency is 2.28 eV for the majority spin and 2.20 eV for the minority spin, which add in squares. In these sums the two spins have 0.75 and 0.26 states per eV and atom, with root-mean-square velocities of 2.05 and 3.35 × 10⁵ m/s. With one relaxation time, the current's spin polarisation is 3%, in favour of the majority spin.", "The remaining notes are on the crystal's structure and ground state.", "The ground state's moments on uranium are the spins alone, without the orbital moments that spin–orbit coupling brings. The real moments on uranium, and their order, may be quite different, and in many such metals they vanish."]}, "run_times": {"this_property": ["r²SCAN single point with band energies, 8 runs (6 atoms, 12×12×12 k-mesh, spin-polarised): from 8 s (bands at 116 k-points) to 15 s (bands at 819 k-points) on 16 vCPUs (AMD EPYC), summing to 95 s.", "BoltzTraP2, band interpolation and Boltzmann transport, 4 runs (6 atoms, 13 bands): from 5 s (116 irreducible k-points) to 17 s (1,638 irreducible k-points) on 4 vCPUs (AMD EPYC), summing to 34 s.", "Together these used 28 vCPU-minutes."]}}